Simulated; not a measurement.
{"formula": "BaFe2S3", "space_group": "Pm", "property": "core-level shift in X-ray photoemission", "of": {"line": "Fe 2p", "reference": "LaFePO, in space group 129"}, "method": {"name": "r²SCAN without spin–orbit coupling, with a core electron taken out of one atom in a supercell of 48 atoms, and the valence electrons relaxed (ΔSCF). Our own script subtracts the reference crystal's result", "program": "VASP 6.6.1, with our DFT code and pydefect 0.10.1 for a charged supercell's images", "known_error": "Our only tests on magnets were ten lines of Fe, Co, Ni, NiO, Co₃Sn₂S₂, CuBi₂O₄ and VN (to which r²SCAN gives moments), of which divalent Cu's lay 1.5 eV below the measured one, and the others from 0.7 below to 0.4 above, while in ionic oxides without moments most lines were about 1 eV too high."}, "notes": ["The hole leaves the supercell charged. The screening part includes a correction of +0.19 eV for its periodic images, with the electrons' permittivity of 6.2 to 15.2 that our DFT code gives in PBEsol+U.", "Counted from the valence band's top, as the known error's measurements of such crystals are too, a shift tells as much of that top as of the atom's charge. Counted from the Fermi level, as most spectra are, the line would lie higher by up to that top's real distance from the conduction band. The top is r²SCAN's, whose error differs between kinds of state, so a small shift between two crystals with unlike tops may be the functional's.", "The sites of Fe are numbered as the structure lists them, and a value without a site is the mean over its atoms.", "A positive shift is a higher binding energy than the reference's. The initial-state part is from the level's depth in the ground state, and the screening part is positive where the hole is screened less well than in the reference. Satellites, vibrations and surfaces are left out.", "The level's depth is from the crystal's own cell, and the screening part from two runs of the supercell with the same settings, with the hole and without. There the hole's atom is a species of its own, and the others may have softer PAW files.", "The reference was calculated at its structure as relaxed in r²SCAN.", "The remaining notes are on the crystal's structure and ground state.", "The crystal's structure is within 0.1 Å of space group Amm2.", "r²SCAN can choose the wrong magnetic order, or give one to a crystal that really has none."], "caution": "The crystal's structure or ground state is in some doubt; see the notes after the results.", "structure": {"cell": {"a": 7.314, "b": 5.238, "c": 7.32, "beta": 106}, "sites": [["Ba", "1a", 0, 0, 0], ["Ba", "1b", 0.3894, 0.5, 0.6129], ["Fe", "2c", 0.5454, 0.2394, 0.1621], ["Fe", "2c", 0.8427, 0.2397, 0.4551], ["S", "1a", 0.105, 0, 0.4717], ["S", "1a", 0.5231, 0, 0.8986], ["S", "1a", 0.5645, 0, 0.4422], ["S", "1b", 0.2905, 0.5, 0.1378], ["S", "1b", 0.8065, 0.5, 0.1934], ["S", "1b", 0.871, 0.5, 0.711]], "relaxed_in": "r²SCAN", "starting_structure": "a measured one from the Crystallography Open Database"}, "values": {"binding_energy_from_the_valence_band_top_eV": 707.58, "binding_energy_shift_eV": 0.78, "initial_state_part_eV": 0.24, "screening_part_eV": 0.54, "binding_energy_from_the_valence_band_top_by_site_eV": {"Fe1": 707.58, "Fe2": 707.59}, "binding_energy_shift_by_site_eV": {"Fe1": 0.78, "Fe2": 0.79}, "initial_state_part_by_site_eV": {"Fe1": 0.24, "Fe2": 0.24}, "screening_part_by_site_eV": {"Fe1": 0.54, "Fe2": 0.55}, "counted_from": "the valence band's top", "reference_counted_from": "the Fermi level"}, "ground_state": {"method": "r²SCAN", "program": "our DFT code", "energy_above_hull_meV_per_atom": 0, "magnetic_order": "antiferromagnetic"}, "notes_on_the_results": {"notes": ["The spins were started in the crystal's antiferromagnetic order. The reference, LaFePO, is calculated with no moments allowed, so any shift includes what the moments themselves do. The calculated moment on Fe, if it is real, would split the line into a multiplet. That is left out, since the level is averaged over both spins, so a spectrum's tallest peak may lie elsewhere. The hole changes its atom's valence moment from 3.1 to 2.2 μB at Fe1 and from 3.1 to 2.2 μB at Fe2. A real line then has satellites, and this is the energy of its best screened part.", "The remaining notes are on the crystal's structure and ground state.", "The crystal's relaxation began in space group Cmcm with 12 atoms in the primitive cell, and didn't keep that symmetry.", "Without a U, the gap in r²SCAN of a compound with moments on an open d shell can be several times too narrow."]}, "run_times": {"this_property": ["Our DFT code, PBEsol+U DFPT permittivity and Born charges with their ground state (24 atoms, 60 k-points, 144-point k-mesh for the field's response in a reduced basis, spin-polarised): 16 min on 32 vCPUs (AMD EPYC).", "pydefect, image-charge correction: 2 s on 4 vCPUs (Intel Xeon).", "Its runs, timed or not, include those on its reference."]}}